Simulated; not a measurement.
{"formula": "CmH2Cl", "space_group": "P-3m1", "property": "band gap", "method": {"name": "HSE06, without phonons or spin–orbit coupling, but for the values that name the coupling", "program": "dft", "known_error": "We have no test on such magnets, and in our tests on four magnetic dioxides of actinides HSE06 missed the measured gap by 0.3 eV on average."}, "notes": ["Whether the gap is direct is judged in the zone of the magnetic cell, which is twice as large as the crystal's primitive cell and folds its bands.", "That is with the moments along c, and is only an estimate, since a magnet's band edges may be other states in the two methods.", "The remaining notes are on the crystal's structure and ground state.", "Nearly all the compounds of Cm from which the hull is built are copies of like elements' compounds, so a missing competing phase is likelier than usual.", "r²SCAN+rVV10 can choose the wrong magnetic order, or give one to a crystal that really has none."], "values": {"band_gap_eV": 2.63, "gap_type": "indirect", "least_direct_gap_eV": 3.03, "band_gap_with_spin_orbit_eV": 2.55}, "structure": {"cell": {"a": 3.795, "c": 9.836}, "sites": [["Cm", "2d", "1/3", "2/3", 0.1675], ["H", "2c", 0, 0, 0.1434], ["H", "2d", "1/3", "2/3", 0.9377], ["Cl", "2d", "1/3", "2/3", 0.65]], "relaxed_in": "r²SCAN+rVV10", "starting_structure": "a guess, made by putting other elements into another crystal's structure, with its cell estimated from like compounds, by learned potentials and a fit to DFT's volumes"}, "ground_state": {"method": "r²SCAN+rVV10", "program": "dft", "energy_above_hull_meV_per_atom": 0, "band_gap_eV": 1.91, "band_gap_with_spin_orbit_eV": 1.83, "magnetic_order": "antiferromagnetic"}, "notes_on_the_results": {"notes": ["The gap with spin–orbit coupling is HSE06's, less the 0.08 eV that the coupling takes from the gap in r²SCAN+rVV10 on this structure."]}, "run_times": {"this_property": ["HSE06 single point with band energies (16 atoms, 36 k-points, bands at 5 k-points, spin-polarised): 4.8 min on 16 vCPUs (Intel Xeon)."]}}